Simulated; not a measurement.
{"material": "Sc₃CoC₄ on InAlAs₂(110)", "family": "metallic compounds on III–V and II–VI semiconductors", "design": {"semiconductor": "InAlAs2", "face": "(110)", "contact": "Sc3CoC4"}, "name": "Sc₃CoC₄ on InAlAs₂(110)", "semiconductor": "InAlAs2", "semiconductor_face": "(110)", "contact": "Sc3CoC4", "contact_structure": "relaxed from COD 4109719", "contact_space_group": "Immm", "spin": "none, so any magnetic order is left out", "terminating_element": null, "segregated_element": null, "method": "Periodic cells of alternating semiconductor and contact, each with two interfaces and its own orientation of the contact, which takes the strain. The learned potential PET-MAD chose each cell's endings and arrangement. Our DFT code then relaxed all but the semiconductor's middle in r²SCAN (PAW, 480 eV). A barrier joins r²SCAN's Fermi level to the bulk's HSE06 band edges through the electrostatic potential in that middle, with spin–orbit coupling in the valence edge. It and the interface energy are means of the cell's two interfaces. The interface energy is against the bulk semiconductor and the strained contact, whose strain energy is the learned potential's, at the chemical potentials given, which are in the middle of any range that is left free, and against the pure element for any added atoms. That with no reservoir has each cell at the potentials that favour it least, of those that the two crystals allow with the difference between the two mixed elements held as given. A relaxation has settled once its forces are under 0.12 eV/Å and the next step promises under 0.03 eV, or once they are under 0.35 eV/Å and two steps have gained under 0.03 eV.", "check_against_measurements": {"summary": "This method failed its comparison with measurements on such contacts. Against 47 published barriers of cleanly laid contacts on III–V crystals, nearly all pure metals and two on an antimony-covered face, it was 0.30 eV off (root mean square), and 0.19 eV too low on average. The difference between two contacts on one crystal was 0.22 eV off, which is worse than the 0.17 eV of predicting none, though the difference between two semiconductors under one metal did beat that. These compounds, the ordered alloys and interface energies are unchecked. So these values are this method's, and aren't known to be a real contact's.", "properties": {}}, "notes": ["arsenic's chemical potential is against its layers as r²SCAN relaxed them, which lie much further apart than in grey arsenic", "every interface is clean and at 0 K; the search lets the outer 3 to 4 Å of each crystal mix, which for a reactive metal can take up most or all of the contact, as that may be only 11 Å thick", "the search is short and can miss the lowest arrangement, and the barriers have no image lowering or band bending", "the k-mesh is shifted to leave out the zone's centre, so states at a band's very edge aren't sampled; a negative barrier means that the Fermi level lies in the band, and its size is rough", "VASP supplied the band edges' small steps from the k-mesh to the true extrema, and the spin–orbit shift", "the two mixed elements' chemical potentials differ as the energies of formation of InAs and AlAs do, or as nearly as the contact allows", "InAlAs₂ is an ordered crystal, which stands for the alloy with equal parts"], "caution": "Some of these results are doubtful; see the notes after them.", "electron_barrier_eV": 0.51, "hole_barrier_eV": 0.85, "hse06_band_gap_eV": 1.36, "interface_energy_J_per_m2": 0.33, "interface_energy_with_no_reservoir_J_per_m2": 1.27, "values_are": "means over the cells", "cells_without_a_result": 0, "barrier_standard_error_eV": 0.26, "barrier_standard_error_is": "from these cells' scatter", "chemical_potentials_against_the_elements_eV": {"In": -0.37, "Al": -0.85, "As": -0.37, "Sc": -0.54, "Co": -1.63, "C": -0.41}, "cells": [{"contact_face": "(110)", "contact_strains_percent": [0.5, -0.9], "area_angstrom2": 98.1, "formula": "C53Al24As52Co12In26Sc45", "electron_barrier_eV": 0.77, "hole_barrier_eV": 0.59, "interface_energy_J_per_m2": 0.63, "rough_electron_barriers_at_the_semiconductors_upper_and_lower_faces_from_the_field_in_its_middle_eV": [0.87, 0.67], "k_mesh": [4, 4, 1], "largest_force_eV_per_angstrom": 0.071, "relaxation_settled": true, "thickest_mixed_layer_angstrom": 0.4, "contact_atoms": 110, "contact_atoms_over_3.6_angstrom_from_the_semiconductors": 75, "structure_from_the_learned_potential": {"lattice_angstrom": [[8.311, 5.901, 0.0], [-8.311, 5.901, 0.0], [-4.549, -1.715, 39.818]], "species": ["Sc", "Sc", "Sc", "Co", "Co", "Co", "C", "C", "C", "C", "C", "C", "C", "C", "C", "C", "Sc", "C", "Sc", "C", "Sc", "Sc", "Sc", "Sc", "Sc", "Sc", "Sc", "As", "In", "As", "In", "As", "In", "In", "As", "Al", "Al", "Al", "As", "As", "As", "As", "Al", "As", "As", "As", "As", "In", "In", "In", "In", "Al", "Al", "Al", "Al", "As", "As", "As", "As", "As", "As", "As", "As", "In", "In", "In", "In", "Al", "As", "Al", "As", "Al", "As", "Al", "As", "As", "As", "As", "As", "In", "In", "In", "In", "Al", "As", "Al", "As", "Al", "As", "Al", "As", "As", "As", "As", "As", "In", "In", "In", "In", "Al", "As", "Al", "As", "Al", "As", "Al", "As", "As", "As", "As", "As", "In", "In", "In", "In", "Al", "Al", "Al", "Al", "As", "As", "As", "As", "As", "As", "In", "In", "As", "Sc", "Sc", "Sc", "Sc", "Sc", "Sc", "As", "C", "C", "C", "C", "C", "Sc", "Sc", "Co", "Co", "Sc", "Co", "C", "C", "C", "C", "C", "C", "Sc", "Sc", "Sc", "Sc", "Sc", "Sc", "C", "C", "C", "C", "C", "C", "Co", "Co", "Co", "Sc", "Sc", "Sc", "C", "C", "C", "C", "C", "C", "Sc", "Sc", "Sc", "Sc", "Sc", "Sc", "C", "C", "C", "C", "C", "C", "Co", "Co", "Co", "Sc", "Sc", "Sc", "C", "C", "C", "C", "C", "C", "Sc", "Sc", "Sc", "Sc", "Sc", "Sc", "C", "C", "C", "C", "C", "C"], "cartesian_positions_angstrom": [[5.465, 6.054, -18.122], [-5.625, 6.103, -18.097], [-0.103, 6.078, -18.103], [8.158, 6.067, -17.929], [-2.952, 6.089, -17.899], [2.6, 6.068, -17.912], [3.671, 7.507, -17.128], [0.907, 10.585, -17.068], [-1.864, 7.466, -17.052], [-1.904, 4.687, -17.03], [0.918, 1.56, -16.999], [3.671, 4.671, -16.982], [4.961, 7.753, -16.797], [-0.623, 4.421, -16.71], [2.186, 10.339, -16.698], [-0.6, 7.686, -16.622], [1.524, 8.193, -16.604], [4.972, 4.491, -16.6], [-1.253, 2.266, -16.582], [2.181, 1.787, -16.562], [1.492, 3.961, -16.482], [-4.011, 8.244, -16.438], [-4.037, 3.944, -16.416], [-1.215, 9.878, -16.412], [4.103, 6.234, -15.265], [-1.619, 6.046, -15.164], [-6.634, 5.927, -15.088], [-4.118, 4.959, -13.809], [2.245, 8.605, -13.691], [-0.005, 10.318, -13.635], [-2.155, 2.815, -13.677], [0.023, 4.546, -13.586], [-2.282, 8.72, -13.646], [2.196, 2.901, -13.563], [4.153, 4.608, -13.179], [-0.063, 11.718, -11.535], [-4.117, 5.91, -11.501], [0.068, 5.867, -11.458], [-6.272, 7.171, -11.494], [-2.018, 7.224, -11.466], [6.211, 7.275, -11.448], [2.104, 7.307, -11.39], [4.141, 5.935, -11.179], [-4.142, 4.567, -9.408], [-0.03, 10.488, -9.38], [0.034, 4.565, -9.356], [4.157, 4.496, -9.223], [2.062, 2.907, -9.38], [-2.05, 2.978, -9.365], [-2.056, 8.824, -9.365], [2.059, 8.915, -9.335], [-4.148, 5.89, -7.292], [-0.014, 11.805, -7.275], [0.016, 5.9, -7.268], [4.152, 5.917, -7.229], [6.231, 7.264, -7.286], [-6.235, 7.228, -7.282], [2.078, 7.268, -7.281], [-2.067, 7.233, -7.276], [-4.156, 4.554, -5.194], [0.0, 10.455, -5.194], [0.0, 4.554, -5.194], [4.156, 4.554, -5.194], [2.078, 8.852, -5.194], [-2.078, 8.852, -5.194], [-2.078, 2.951, -5.194], [2.078, 2.951, -5.194], [-4.156, 5.901, -3.117], [2.078, 7.249, -3.117], [8.311, 5.901, -3.117], [-2.078, 7.249, -3.117], [0.0, 5.901, -3.117], [6.233, 7.249, -3.117], [4.156, 5.901, -3.117], [-6.233, 7.249, -3.117], [-4.156, 4.554, -1.039], [0.0, 10.455, -1.039], [0.0, 4.554, -1.039], [4.156, 4.554, -1.039], [2.078, 8.852, -1.039], [-2.078, 8.852, -1.039], [-2.078, 2.951, -1.039], [2.078, 2.951, -1.039], [-4.156, 5.901, 1.039], [2.078, 7.249, 1.039], [8.311, 5.901, 1.039], [-2.078, 7.249, 1.039], [0.0, 5.901, 1.039], [6.233, 7.249, 1.039], [4.156, 5.901, 1.039], [-6.233, 7.249, 1.039], [-4.156, 4.554, 3.117], [0.0, 10.455, 3.117], [0.0, 4.554, 3.117], [4.156, 4.554, 3.117], [2.078, 8.852, 3.117], [-2.078, 8.852, 3.117], [-2.078, 2.951, 3.117], [2.078, 2.951, 3.117], [-4.156, 5.901, 5.194], [2.078, 7.249, 5.194], [8.311, 5.901, 5.194], [-2.078, 7.249, 5.194], [0.0, 5.901, 5.194], [6.233, 7.249, 5.194], [4.156, 5.901, 5.194], [-6.233, 7.249, 5.194], [4.216, 4.45, 7.156], [-0.014, 4.491, 7.181], [-4.194, 4.541, 7.198], [-0.028, 10.432, 7.283], [-2.144, 2.95, 7.273], [2.093, 2.918, 7.342], [2.056, 8.823, 7.357], [-2.037, 8.708, 7.446], [4.135, 5.918, 9.069], [0.093, 5.884, 9.17], [0.02, 11.997, 9.18], [-4.215, 5.875, 9.235], [2.109, 7.26, 9.475], [6.15, 7.367, 9.456], [-6.185, 7.334, 9.534], [-2.069, 7.182, 9.684], [0.624, 4.171, 10.891], [-4.747, 4.322, 11.11], [3.628, 4.291, 11.175], [-2.133, 3.964, 11.137], [-0.5, 11.41, 11.495], [2.752, 7.866, 12.169], [-5.554, 6.68, 12.305], [-0.188, 6.24, 12.361], [5.516, 6.656, 12.436], [-2.646, 8.014, 12.464], [-0.067, 2.135, 12.503], [0.404, 8.735, 12.501], [3.551, 2.835, 12.906], [3.474, 5.89, 12.937], [-7.554, 5.906, 12.981], [-2.142, 5.896, 13.045], [-2.075, 2.782, 13.084], [1.908, 4.362, 13.68], [-3.665, 4.356, 13.681], [1.895, 10.326, 13.739], [4.648, 4.372, 13.808], [-0.959, 10.406, 13.91], [-0.962, 4.34, 13.928], [2.926, 8.836, 14.594], [-5.331, 5.825, 14.618], [0.206, 5.776, 14.659], [0.233, 2.923, 14.664], [-2.547, 8.831, 14.664], [5.7, 5.85, 14.688], [3.49, 6.606, 15.064], [-4.777, 8.054, 15.066], [0.723, 8.024, 15.108], [-7.544, 6.608, 15.13], [-2.029, 6.584, 15.136], [-2.057, 2.132, 15.166], [4.03, 8.822, 15.531], [1.322, 5.796, 15.56], [1.361, 2.937, 15.566], [-4.242, 5.81, 15.552], [-1.438, 8.832, 15.601], [6.837, 5.855, 15.639], [-3.127, 4.369, 16.454], [2.45, 4.37, 16.455], [-0.344, 10.275, 16.526], [5.2, 4.38, 16.463], [2.408, 10.262, 16.428], [-0.328, 4.35, 16.478], [-1.999, 2.921, 17.394], [3.575, 2.912, 17.36], [0.793, 8.818, 17.369], [-1.989, 5.813, 17.383], [3.561, 5.824, 17.372], [-7.517, 5.82, 17.38], [4.121, 8.056, 17.809], [1.376, 2.147, 17.82], [-1.405, 8.047, 17.822], [6.906, 6.602, 17.84], [-4.178, 6.585, 17.802], [1.369, 6.586, 17.81], [4.686, 5.83, 18.273], [-6.378, 5.82, 18.268], [-0.85, 5.815, 18.267], [-3.606, 8.815, 18.264], [1.925, 8.82, 18.272], [-0.847, 2.918, 18.279], [-5.256, 4.369, 19.108], [0.283, 4.366, 19.114], [-2.478, 10.275, 19.115], [3.066, 4.354, 19.176], [0.3, 10.281, 19.198], [-2.483, 4.356, 19.19], [4.2, 8.783, 20.02], [1.436, 2.878, 20.009], [-1.339, 8.802, 20.015], [-4.118, 5.843, 19.999], [1.442, 5.844, 19.995], [6.967, 5.861, 20.035], [1.975, 8.044, 20.54], [-0.793, 2.139, 20.566], [-3.554, 8.042, 20.522], [4.742, 6.594, 20.541], [-6.326, 6.606, 20.555], [-0.776, 6.608, 20.53], [2.55, 5.836, 20.931], [-0.233, 11.762, 20.984], [-3.009, 5.837, 20.937], [2.56, 2.884, 20.948], [-0.226, 8.809, 20.952], [-3.001, 2.885, 20.974]]}, "structure_relaxed_in_r2scan": {"lattice_angstrom": [[8.311, 5.901, 0.0], [-8.311, 5.901, 0.0], [-4.496, -1.657, 39.878]], "species": ["Sc", "Sc", "Sc", "Co", "Co", "Co", "C", "C", "C", "C", "C", "C", "C", "C", "C", "C", "Sc", "C", "Sc", "C", "Sc", "Sc", "Sc", "Sc", "Sc", "Sc", "Sc", "As", "In", "As", "In", "As", "In", "In", "As", "Al", "Al", "Al", "As", "As", "As", "As", "Al", "As", "As", "As", "As", "In", "In", "In", "In", "Al", "Al", "Al", "Al", "As", "As", "As", "As", "As", "As", "As", "As", "In", "In", "In", "In", "Al", "As", "Al", "As", "Al", "As", "Al", "As", "As", "As", "As", "As", "In", "In", "In", "In", "Al", "As", "Al", "As", "Al", "As", "Al", "As", "As", "As", "As", "As", "In", "In", "In", "In", "Al", "As", "Al", "As", "Al", "As", "Al", "As", "As", "As", "As", "As", "In", "In", "In", "In", "Al", "Al", "Al", "Al", "As", "As", "As", "As", "As", "As", "In", "In", "As", "Sc", "Sc", "Sc", "Sc", "Sc", "Sc", "As", "C", "C", "C", "C", "C", "Sc", "Sc", "Co", "Co", "Sc", "Co", "C", "C", "C", "C", "C", "C", "Sc", "Sc", "Sc", "Sc", "Sc", "Sc", "C", "C", "C", "C", "C", "C", "Co", "Co", "Co", "Sc", "Sc", "Sc", "C", "C", "C", "C", "C", "C", "Sc", "Sc", "Sc", "Sc", "Sc", "Sc", "C", "C", "C", "C", "C", "C", "Co", "Co", "Co", "Sc", "Sc", "Sc", "C", "C", "C", "C", "C", "C", "Sc", "Sc", "Sc", "Sc", "Sc", "Sc", "C", "C", "C", "C", "C", "C"], "cartesian_positions_angstrom": [[5.39, 6.028, -18.121], [-5.697, 6.076, -18.069], [-0.17, 6.051, -18.1], [8.112, 6.026, -17.96], [-3.004, 6.038, -17.917], [2.553, 6.044, -17.918], [3.656, 7.49, -17.179], [0.876, 10.553, -17.112], [-1.902, 7.464, -17.074], [-1.905, 4.683, -17.095], [0.897, 1.554, -17.023], [3.659, 4.655, -17.035], [4.937, 7.762, -16.825], [-0.666, 4.364, -16.706], [2.128, 10.304, -16.659], [-0.628, 7.629, -16.59], [1.483, 8.154, -16.619], [4.924, 4.487, -16.55], [-1.272, 2.204, -16.582], [2.136, 1.763, -16.516], [1.468, 3.918, -16.511], [-4.025, 8.227, -16.455], [-4.091, 3.915, -16.424], [-1.255, 9.806, -16.43], [4.116, 6.273, -15.261], [-1.631, 6.05, -15.16], [-6.566, 5.877, -15.032], [-4.094, 5.007, -13.84], [2.285, 8.602, -13.724], [-0.012, 10.306, -13.633], [-2.156, 2.726, -13.701], [0.002, 4.526, -13.59], [-2.323, 8.686, -13.665], [2.217, 2.909, -13.585], [4.165, 4.628, -13.187], [-0.048, 11.71, -11.536], [-4.113, 5.918, -11.506], [0.067, 5.865, -11.471], [-6.262, 7.183, -11.497], [-2.021, 7.229, -11.46], [6.231, 7.269, -11.417], [2.105, 7.306, -11.406], [4.15, 5.944, -11.186], [-4.14, 4.564, -9.41], [-0.018, 10.485, -9.373], [0.041, 4.572, -9.357], [4.159, 4.494, -9.23], [2.065, 2.912, -9.383], [-2.039, 2.985, -9.359], [-2.047, 8.832, -9.366], [2.062, 8.904, -9.346], [-4.144, 5.891, -7.296], [-0.011, 11.81, -7.274], [0.023, 5.906, -7.267], [4.158, 5.914, -7.233], [6.233, 7.27, -7.283], [-6.23, 7.235, -7.283], [2.087, 7.274, -7.283], [-2.063, 7.24, -7.278], [-4.156, 4.554, -5.194], [0.0, 10.455, -5.194], [0.0, 4.554, -5.194], [4.156, 4.554, -5.194], [2.078, 8.852, -5.194], [-2.078, 8.852, -5.194], [-2.078, 2.951, -5.194], [2.078, 2.951, -5.194], [-4.156, 5.901, -3.117], [2.078, 7.249, -3.117], [8.311, 5.901, -3.117], [-2.078, 7.249, -3.117], [0.0, 5.901, -3.117], [6.233, 7.249, -3.117], [4.156, 5.901, -3.117], [-6.233, 7.249, -3.117], [-4.156, 4.554, -1.039], [0.0, 10.455, -1.039], [0.0, 4.554, -1.039], [4.156, 4.554, -1.039], [2.078, 8.852, -1.039], [-2.078, 8.852, -1.039], [-2.078, 2.951, -1.039], [2.078, 2.951, -1.039], [-4.156, 5.901, 1.039], [2.078, 7.249, 1.039], [8.311, 5.901, 1.039], [-2.078, 7.249, 1.039], [0.0, 5.901, 1.039], [6.233, 7.249, 1.039], [4.156, 5.901, 1.039], [-6.233, 7.249, 1.039], [-4.156, 4.554, 3.117], [0.0, 10.455, 3.117], [0.0, 4.554, 3.117], [4.156, 4.554, 3.117], [2.078, 8.852, 3.117], [-2.078, 8.852, 3.117], [-2.078, 2.951, 3.117], [2.078, 2.951, 3.117], [-4.156, 5.901, 5.194], [2.078, 7.249, 5.194], [8.311, 5.901, 5.194], [-2.078, 7.249, 5.194], [0.0, 5.901, 5.194], [6.233, 7.249, 5.194], [4.156, 5.901, 5.194], [-6.233, 7.249, 5.194], [4.206, 4.429, 7.132], [-0.016, 4.492, 7.189], [-4.191, 4.546, 7.211], [-0.028, 10.434, 7.287], [-2.145, 2.961, 7.234], [2.09, 2.907, 7.344], [2.059, 8.829, 7.348], [-2.039, 8.71, 7.452], [4.053, 5.863, 9.069], [0.058, 5.883, 9.187], [0.057, 11.978, 9.214], [-4.175, 5.875, 9.26], [2.071, 7.265, 9.461], [6.109, 7.273, 9.345], [-6.148, 7.33, 9.536], [-2.066, 7.208, 9.711], [0.528, 4.16, 10.906], [-4.712, 4.314, 11.13], [3.616, 4.29, 11.196], [-2.175, 3.584, 11.002], [-0.472, 11.508, 11.551], [2.717, 7.842, 12.13], [-5.517, 6.681, 12.363], [-0.292, 6.237, 12.374], [5.539, 6.63, 12.532], [-2.644, 8.073, 12.498], [-0.016, 2.15, 12.601], [0.391, 8.726, 12.516], [3.536, 2.846, 12.949], [3.46, 5.911, 12.966], [-7.512, 5.941, 13.05], [-2.226, 6.001, 13.107], [-2.054, 2.756, 13.118], [1.93, 4.396, 13.717], [-3.609, 4.364, 13.692], [1.966, 10.342, 13.791], [4.678, 4.388, 13.852], [-0.911, 10.429, 13.946], [-0.909, 4.352, 13.937], [2.951, 8.852, 14.688], [-5.303, 5.84, 14.708], [0.203, 5.814, 14.731], [0.256, 2.937, 14.749], [-2.532, 8.858, 14.738], [5.732, 5.872, 14.76], [3.504, 6.637, 15.096], [-4.756, 8.067, 15.103], [0.749, 8.037, 15.117], [-7.505, 6.63, 15.18], [-2.025, 6.623, 15.181], [-2.038, 2.146, 15.209], [4.066, 8.847, 15.587], [1.325, 5.819, 15.601], [1.37, 2.972, 15.636], [-4.214, 5.814, 15.611], [-1.434, 8.857, 15.654], [6.86, 5.865, 15.694], [-3.093, 4.391, 16.477], [2.483, 4.395, 16.456], [-0.316, 10.299, 16.538], [5.221, 4.41, 16.54], [2.421, 10.28, 16.511], [-0.324, 4.377, 16.545], [-1.976, 2.935, 17.431], [3.586, 2.932, 17.393], [0.797, 8.836, 17.404], [-1.972, 5.843, 17.425], [3.566, 5.854, 17.399], [-7.507, 5.85, 17.421], [4.139, 8.066, 17.837], [1.389, 2.159, 17.862], [-1.391, 8.062, 17.868], [6.916, 6.63, 17.89], [-4.165, 6.617, 17.838], [1.378, 6.621, 17.836], [4.691, 5.863, 18.319], [-6.366, 5.849, 18.324], [-0.834, 5.843, 18.324], [-3.604, 8.835, 18.318], [1.928, 8.832, 18.322], [-0.838, 2.933, 18.342], [-5.247, 4.389, 19.182], [0.296, 4.385, 19.187], [-2.484, 10.297, 19.204], [3.07, 4.384, 19.175], [0.308, 10.306, 19.215], [-2.467, 4.385, 19.206], [4.2, 8.819, 20.073], [1.44, 2.916, 20.066], [-1.339, 8.843, 20.079], [-4.112, 5.848, 20.049], [1.443, 5.848, 20.039], [6.965, 5.863, 20.098], [1.976, 8.052, 20.564], [-0.789, 2.151, 20.597], [-3.553, 8.052, 20.554], [4.739, 6.624, 20.573], [-6.322, 6.63, 20.595], [-0.774, 6.64, 20.564], [2.541, 5.846, 20.986], [-0.244, 11.769, 21.056], [-3.008, 5.849, 20.988], [2.546, 2.911, 21.007], [-0.246, 8.839, 21.02], [-3.018, 2.916, 21.034]]}}, {"contact_face": "(101)", "contact_strains_percent": [-3.7, -4.8], "area_angstrom2": 98.1, "formula": "C48Al21As48Co12In20Sc47", "electron_barrier_eV": 0.25, "hole_barrier_eV": 1.11, "interface_energy_J_per_m2": 0.03, "rough_electron_barriers_at_the_semiconductors_upper_and_lower_faces_from_the_field_in_its_middle_eV": [0.38, 0.11], "k_mesh": [4, 2, 1], "largest_force_eV_per_angstrom": 0.019, "relaxation_settled": true, "thickest_mixed_layer_angstrom": 0.0, "contact_atoms": 107, "contact_atoms_over_3.6_angstrom_from_the_semiconductors": 80, "structure_from_the_learned_potential": {"lattice_angstrom": [[8.311, 0.0, 0.0], [0.0, 11.803, 0.0], [1.931, -2.846, 35.434]], "species": ["C", "C", "C", "C", "C", "C", "C", "C", "Co", "Co", "Co", "Co", "C", "C", "C", "C", "C", "C", "C", "C", "Sc", "Sc", "Sc", "Sc", "Sc", "Sc", "Sc", "Sc", "Sc", "Sc", "Sc", "Sc", "As", "As", "As", "As", "Al", "As", "As", "As", "As", "In", "In", "In", "In", "Al", "Al", "Al", "Al", "As", "As", "As", "As", "As", "As", "As", "As", "In", "In", "In", "In", "Al", "As", "Al", "As", "Al", "As", "Al", "As", "As", "As", "As", "As", "In", "In", "In", "In", "Al", "As", "Al", "As", "Al", "As", "Al", "As", "As", "As", "As", "As", "In", "In", "In", "In", "Al", "As", "Al", "As", "Al", "As", "Al", "As", "As", "As", "As", "As", "In", "In", "In", "In", "Al", "Al", "Al", "Al", "As", "As", "As", "As", "As", "As", "As", "As", "Sc", "Sc", "Sc", "Sc", "Sc", "Sc", "Sc", "Sc", "Sc", "Sc", "Sc", "C", "C", "C", "C", "C", "C", "C", "C", "Co", "Co", "Co", "Co", "C", "C", "C", "C", "C", "C", "C", "C", "Sc", "Sc", "Sc", "Sc", "Sc", "Sc", "Sc", "Sc", "Sc", "Sc", "Sc", "Sc", "C", "C", "C", "C", "C", "C", "C", "C", "Co", "Co", "Co", "Co", "C", "C", "C", "C", "C", "C", "C", "C", "Sc", "Sc", "Sc", "Sc", "Sc", "Sc", "Sc", "Sc", "Sc", "Sc", "Sc", "Sc"], "cartesian_positions_angstrom": [[0.731, 0.808, -15.052], [7.596, 0.807, -15.057], [4.887, 0.807, -15.043], [3.442, 0.806, -15.048], [6.968, 6.777, -14.814], [1.36, 6.777, -14.82], [2.82, 6.78, -14.803], [5.509, 6.779, -14.806], [6.239, 11.3, -14.517], [2.092, 11.299, -14.519], [4.164, 5.402, -14.394], [8.32, 5.414, -14.388], [2.849, 4.01, -14.066], [7.002, 4.022, -14.065], [5.48, 4.008, -14.069], [1.327, 4.019, -14.067], [0.745, 10.044, -13.895], [7.585, 10.042, -13.902], [4.902, 10.028, -13.86], [3.428, 10.025, -13.864], [2.085, 2.014, -13.842], [6.25, 2.014, -13.841], [8.321, 7.981, -13.371], [4.167, 7.964, -13.311], [6.204, 5.714, -12.904], [2.124, 5.714, -12.905], [8.321, 11.998, -12.93], [4.165, 11.974, -12.912], [8.32, 3.497, -12.197], [4.164, 3.424, -12.183], [6.282, 10.13, -12.033], [2.057, 10.128, -12.033], [2.084, 1.408, -11.358], [6.241, 1.406, -11.358], [6.29, 7.643, -11.24], [2.042, 7.641, -11.239], [8.324, 6.235, -10.925], [4.162, 10.617, -9.595], [0.006, 10.637, -9.565], [4.162, 4.7, -9.644], [8.317, 4.454, -9.248], [6.102, 2.948, -9.22], [2.22, 2.949, -9.222], [6.238, 9.068, -8.997], [2.082, 9.067, -8.997], [8.315, 11.793, -7.345], [4.158, 11.766, -7.341], [4.16, 5.822, -7.354], [8.315, 5.882, -7.23], [6.223, 7.194, -7.23], [2.098, 7.192, -7.228], [2.094, 1.31, -7.235], [6.224, 1.309, -7.234], [8.311, 10.455, -5.194], [8.311, 4.554, -5.194], [4.156, 10.455, -5.194], [4.156, 4.554, -5.194], [6.233, 8.852, -5.194], [6.233, 2.951, -5.194], [2.078, 8.852, -5.194], [2.078, 2.951, -5.194], [8.311, 0.0, -3.117], [6.233, 7.249, -3.117], [8.311, 5.901, -3.117], [6.233, 1.348, -3.117], [4.156, 0.0, -3.117], [2.078, 7.249, -3.117], [4.156, 5.901, -3.117], [2.078, 1.348, -3.117], [8.311, 10.455, -1.039], [8.311, 4.554, -1.039], [4.156, 10.455, -1.039], [4.156, 4.554, -1.039], [6.233, 8.852, -1.039], [6.233, 2.951, -1.039], [2.078, 8.852, -1.039], [2.078, 2.951, -1.039], [8.311, 0.0, 1.039], [6.233, 7.249, 1.039], [8.311, 5.901, 1.039], [6.233, 1.348, 1.039], [4.156, 0.0, 1.039], [2.078, 7.249, 1.039], [4.156, 5.901, 1.039], [2.078, 1.348, 1.039], [8.311, 10.455, 3.117], [8.311, 4.554, 3.117], [4.156, 10.455, 3.117], [4.156, 4.554, 3.117], [6.233, 8.852, 3.117], [6.233, 2.951, 3.117], [2.078, 8.852, 3.117], [2.078, 2.951, 3.117], [8.311, 0.0, 5.194], [6.233, 7.249, 5.194], [8.311, 5.901, 5.194], [6.233, 1.348, 5.194], [4.156, 0.0, 5.194], [2.078, 7.249, 5.194], [4.156, 5.901, 5.194], [2.078, 1.348, 5.194], [8.307, 4.49, 7.167], [4.161, 10.356, 7.173], [4.155, 4.479, 7.167], [-0.007, 10.376, 7.203], [2.077, 2.879, 7.359], [2.071, 8.784, 7.369], [6.231, 8.768, 7.378], [6.232, 2.871, 7.392], [8.288, 5.906, 9.114], [4.194, 11.742, 9.131], [4.104, 5.794, 9.186], [0.007, 11.745, 9.197], [2.108, 1.312, 9.503], [6.277, 1.344, 9.591], [2.064, 7.279, 9.63], [6.15, 7.249, 9.647], [4.053, 4.234, 10.995], [8.266, 4.54, 11.023], [8.226, 10.214, 11.064], [4.083, 10.498, 11.202], [4.028, 8.008, 11.669], [8.206, 7.812, 11.697], [4.655, 1.222, 11.859], [1.912, 2.619, 11.902], [7.947, 0.543, 12.448], [6.057, 5.934, 12.486], [2.003, 5.905, 12.531], [1.97, 10.076, 12.958], [6.076, 10.014, 13.006], [8.082, 4.04, 13.435], [4.084, 4.013, 13.468], [2.676, 7.911, 13.538], [5.373, 7.894, 13.547], [6.824, 7.873, 13.533], [1.234, 7.889, 13.543], [3.297, 1.945, 13.632], [0.58, 2.042, 13.736], [4.713, 2.006, 13.945], [7.441, 2.068, 13.983], [1.95, 0.658, 14.027], [4.024, 6.599, 14.106], [8.182, 6.592, 14.136], [6.059, 0.678, 14.181], [0.565, 11.147, 14.438], [7.453, 11.139, 14.48], [4.704, 11.158, 14.544], [3.312, 11.157, 14.539], [5.376, 5.277, 14.649], [1.211, 5.243, 14.624], [2.669, 5.246, 14.63], [6.814, 5.282, 14.665], [6.088, 3.189, 15.37], [8.185, 9.072, 15.1], [1.944, 3.193, 15.27], [4.01, 9.07, 15.144], [6.094, 7.086, 15.81], [8.207, 1.131, 15.856], [1.944, 7.058, 15.802], [3.974, 1.156, 15.877], [4.01, 5.028, 16.542], [6.105, 10.914, 16.429], [8.183, 5.023, 16.537], [1.926, 10.914, 16.41], [5.384, 8.855, 17.102], [7.468, 2.957, 17.226], [1.224, 8.848, 17.076], [3.3, 2.966, 17.198], [4.72, 2.966, 17.243], [6.809, 8.853, 17.095], [0.574, 2.954, 17.18], [2.647, 8.851, 17.088], [6.094, 1.624, 17.581], [8.174, 7.515, 17.524], [1.937, 1.632, 17.572], [4.017, 7.519, 17.54], [5.381, 6.178, 17.972], [7.458, 12.084, 17.928], [1.224, 6.175, 17.969], [3.298, 12.086, 17.93], [4.727, 12.085, 17.932], [6.811, 6.176, 17.972], [0.576, 12.087, 17.935], [2.657, 6.176, 17.977], [6.099, 4.136, 18.7], [8.18, 10.008, 18.522], [1.938, 4.14, 18.693], [4.013, 10.01, 18.523], [6.098, 7.941, 19.274], [8.174, 2.08, 19.333], [1.937, 7.934, 19.273], [4.013, 2.08, 19.334], [4.031, 5.969, 19.963], [6.097, 11.839, 19.794], [8.164, 5.969, 19.962], [1.941, 11.846, 19.796]]}, "structure_relaxed_in_r2scan": {"lattice_angstrom": [[8.311, 0.0, 0.0], [0.0, 11.803, 0.0], [1.957, -2.836, 35.541]], "species": ["C", "C", "C", "C", "C", "C", "C", "C", "Co", "Co", "Co", "Co", "C", "C", "C", "C", "C", "C", "C", "C", "Sc", "Sc", "Sc", "Sc", "Sc", "Sc", "Sc", "Sc", "Sc", "Sc", "Sc", "Sc", "As", "As", "As", "As", "Al", "As", "As", "As", "As", "In", "In", "In", "In", "Al", "Al", "Al", "Al", "As", "As", "As", "As", "As", "As", "As", "As", "In", "In", "In", "In", "Al", "As", "Al", "As", "Al", "As", "Al", "As", "As", "As", "As", "As", "In", "In", "In", "In", "Al", "As", "Al", "As", "Al", "As", "Al", "As", "As", "As", "As", "As", "In", "In", "In", "In", "Al", "As", "Al", "As", "Al", "As", "Al", "As", "As", "As", "As", "As", "In", "In", "In", "In", "Al", "Al", "Al", "Al", "As", "As", "As", "As", "As", "As", "As", "As", "Sc", "Sc", "Sc", "Sc", "Sc", "Sc", "Sc", "Sc", "Sc", "Sc", "Sc", "C", "C", "C", "C", "C", "C", "C", "C", "Co", "Co", "Co", "Co", "C", "C", "C", "C", "C", "C", "C", "C", "Sc", "Sc", "Sc", "Sc", "Sc", "Sc", "Sc", "Sc", "Sc", "Sc", "Sc", "Sc", "C", "C", "C", "C", "C", "C", "C", "C", "Co", "Co", "Co", "Co", "C", "C", "C", "C", "C", "C", "C", "C", "Sc", "Sc", "Sc", "Sc", "Sc", "Sc", "Sc", "Sc", "Sc", "Sc", "Sc", "Sc"], "cartesian_positions_angstrom": [[0.72, 0.785, -15.083], [7.602, 0.784, -15.087], [4.877, 0.783, -15.081], [3.45, 0.783, -15.078], [6.962, 6.766, -14.903], [1.366, 6.765, -14.904], [2.805, 6.764, -14.879], [5.522, 6.764, -14.877], [6.239, 11.29, -14.543], [2.085, 11.29, -14.54], [4.162, 5.4, -14.438], [8.319, 5.397, -14.536], [2.829, 4.021, -14.166], [6.984, 4.018, -14.207], [5.492, 4.021, -14.164], [1.338, 4.019, -14.201], [0.721, 10.028, -13.989], [7.604, 10.026, -13.994], [4.881, 10.007, -13.944], [3.443, 10.008, -13.941], [2.087, 2.008, -13.87], [6.236, 2.008, -13.871], [8.318, 7.967, -13.405], [4.163, 7.94, -13.345], [6.27, 5.687, -12.988], [2.057, 5.688, -12.987], [8.316, 12.001, -12.935], [4.163, 11.966, -12.923], [8.317, 3.488, -12.292], [4.163, 3.463, -12.227], [6.278, 10.091, -12.105], [2.048, 10.094, -12.102], [2.082, 1.472, -11.381], [6.239, 1.475, -11.381], [6.289, 7.601, -11.296], [2.036, 7.602, -11.296], [8.319, 6.109, -10.969], [4.158, 10.626, -9.623], [0.001, 10.647, -9.619], [4.156, 4.692, -9.616], [8.313, 4.471, -9.159], [6.117, 2.976, -9.232], [2.198, 2.975, -9.232], [6.24, 9.05, -9.089], [2.073, 9.051, -9.089], [8.312, 11.784, -7.374], [4.157, 11.759, -7.361], [4.156, 5.831, -7.366], [8.312, 5.924, -7.208], [6.214, 7.229, -7.248], [2.099, 7.23, -7.248], [2.089, 1.307, -7.237], [6.223, 1.308, -7.237], [8.311, 10.455, -5.194], [8.311, 4.554, -5.194], [4.156, 10.455, -5.194], [4.156, 4.554, -5.194], [6.233, 8.852, -5.194], [6.233, 2.951, -5.194], [2.078, 8.852, -5.194], [2.078, 2.951, -5.194], [8.311, 0.0, -3.117], [6.233, 7.249, -3.117], [8.311, 5.901, -3.117], [6.233, 1.348, -3.117], [4.156, 0.0, -3.117], [2.078, 7.249, -3.117], [4.156, 5.901, -3.117], [2.078, 1.348, -3.117], [8.311, 10.455, -1.039], [8.311, 4.554, -1.039], [4.156, 10.455, -1.039], [4.156, 4.554, -1.039], [6.233, 8.852, -1.039], [6.233, 2.951, -1.039], [2.078, 8.852, -1.039], [2.078, 2.951, -1.039], [8.311, 0.0, 1.039], [6.233, 7.249, 1.039], [8.311, 5.901, 1.039], [6.233, 1.348, 1.039], [4.156, 0.0, 1.039], [2.078, 7.249, 1.039], [4.156, 5.901, 1.039], [2.078, 1.348, 1.039], [8.311, 10.455, 3.117], [8.311, 4.554, 3.117], [4.156, 10.455, 3.117], [4.156, 4.554, 3.117], [6.233, 8.852, 3.117], [6.233, 2.951, 3.117], [2.078, 8.852, 3.117], [2.078, 2.951, 3.117], [8.311, 0.0, 5.194], [6.233, 7.249, 5.194], [8.311, 5.901, 5.194], [6.233, 1.348, 5.194], [4.156, 0.0, 5.194], [2.078, 7.249, 5.194], [4.156, 5.901, 5.194], [2.078, 1.348, 5.194], [8.294, 4.481, 7.156], [4.153, 10.363, 7.17], [4.14, 4.466, 7.15], [-0.023, 10.374, 7.195], [2.059, 2.872, 7.38], [2.066, 8.804, 7.366], [6.217, 8.772, 7.388], [6.217, 2.865, 7.409], [8.316, 5.865, 9.131], [4.178, 11.753, 9.147], [4.105, 5.76, 9.185], [-0.047, 11.757, 9.203], [2.068, 1.282, 9.484], [6.233, 1.348, 9.572], [2.083, 7.263, 9.598], [6.167, 7.209, 9.615], [4.059, 4.222, 11.004], [8.3, 4.492, 11.033], [8.232, 10.239, 11.07], [4.122, 10.487, 11.195], [4.041, 8.017, 11.66], [8.233, 7.841, 11.691], [4.696, 1.179, 12.007], [1.946, 2.601, 11.899], [8.018, 0.518, 12.561], [6.098, 5.957, 12.506], [2.014, 5.916, 12.547], [2.006, 10.087, 12.975], [6.102, 10.024, 13.024], [8.098, 4.041, 13.446], [4.109, 4.036, 13.463], [2.693, 7.916, 13.562], [5.402, 7.908, 13.571], [6.834, 7.901, 13.552], [1.268, 7.91, 13.563], [3.318, 1.978, 13.691], [0.615, 2.077, 13.768], [4.729, 2.08, 14.015], [7.473, 2.084, 14.021], [1.987, 0.681, 14.023], [4.047, 6.611, 14.103], [8.203, 6.608, 14.122], [6.092, 0.706, 14.21], [0.597, 11.157, 14.48], [7.486, 11.149, 14.538], [4.739, 11.183, 14.545], [3.348, 11.164, 14.55], [5.41, 5.305, 14.657], [1.236, 5.268, 14.628], [2.686, 5.267, 14.639], [6.835, 5.312, 14.662], [6.108, 3.204, 15.397], [8.208, 9.09, 15.127], [1.971, 3.212, 15.296], [4.037, 9.092, 15.15], [6.118, 7.091, 15.878], [8.24, 1.153, 15.898], [1.969, 7.067, 15.864], [4.011, 1.16, 15.928], [4.043, 5.026, 16.579], [6.119, 10.9, 16.474], [8.198, 5.022, 16.577], [1.967, 10.899, 16.438], [5.399, 8.864, 17.113], [7.491, 2.975, 17.231], [1.242, 8.858, 17.091], [3.324, 2.98, 17.214], [4.755, 2.983, 17.26], [6.842, 8.862, 17.11], [0.61, 2.975, 17.213], [2.682, 8.861, 17.1], [6.124, 1.627, 17.603], [8.197, 7.519, 17.547], [1.965, 1.626, 17.583], [4.041, 7.52, 17.554], [5.398, 6.183, 18.025], [7.482, 12.076, 17.959], [1.241, 6.183, 18.014], [3.321, 12.074, 17.97], [4.76, 12.07, 17.964], [6.841, 6.182, 18.019], [0.605, 12.07, 17.94], [2.685, 6.181, 18.01], [6.123, 4.152, 18.72], [8.202, 10.017, 18.557], [1.965, 4.156, 18.695], [4.037, 10.019, 18.564], [6.119, 7.959, 19.255], [8.194, 2.078, 19.3], [1.963, 7.959, 19.245], [4.047, 2.074, 19.301], [4.049, 5.976, 19.984], [6.12, 11.835, 19.839], [8.19, 5.976, 19.983], [1.959, 11.833, 19.828]]}}], "notes_on_the_results": {"notes": ["in cell 2 the two interfaces together are rich in the semiconductor's anions, as the search could choose among a face's endings and add atoms; a real contact with fewer to draw on could have another barrier", "the search could add or remove atoms at the chemical potentials given, as if from a reservoir, and the interface energy includes what that gained; had the two crystals been their only source, with pure elements left over or the alloy's proportions shifted, the same cells would give 1.27 J/m², or less if those elements reacted in turn"]}, "run_times": ["structure search with the learned potential PET-MAD, 4 runs (196 to 234 atoms): 1,369 to 1,792 s each on 16 vCPUs (AMD EPYC).", "r²SCAN relaxation in our DFT code, 2 runs (196 to 212 atoms): 585 to 1,150 s each on 16 vCPUs (AMD EPYC).", "r²SCAN single point in our DFT code (212 atoms): 1,332 s on 60 vCPUs (Intel Xeon).", "r²SCAN single point in our DFT code (196 atoms): 230 s on 16 vCPUs (AMD EPYC)."]}